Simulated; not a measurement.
{"formula": "BaZrS3", "space_group": "Pnma", "property": "a calculation that gave no result", "of": "relaxed structure and ground state", "method": {"name": "AM05", "program": "VASP 6.6.1", "in_general": "The crystal is relaxed with density functional theory in VASP, a plane-wave PAW code, using AM05, a GGA functional, with spin. DFT starts from a learned potential's guess (PET-MAD or PET-OMat) where that lies near the starting structure, and from the starting structure too where the guess goes far. A few collinear magnetic orders are tried wherever a moment survives, and the relaxation keeps the starting symmetry unless such an order lowers it. All this is at 0 K, for perfectly ordered crystals, without zero-point energy, spin–orbit coupling, a Hubbard U or long-range dispersion forces. VASP gives the energies, forces and stresses, and our own optimiser moves the atoms and the cell, with the stress corrected for the finite cutoff."}, "notes": ["Its times may leave out other runs that it had begun."], "structure": {"relaxed_in": null, "starting_structure": "a calculated one from the Materials Project", "before_relaxation": {"space_group": "Pnma", "cell": {"a": 7.134, "b": 10.042, "c": 7.064}, "sites": [["Ba", "4c", 0.043, 0.25, 0.4912], ["Zr", "4a", 0, 0, 0], ["S", "4c", 0.4942, 0.25, 0.5609], ["S", "8d", 0.2133, 0.5318, 0.7134]]}}, "notes_on_the_results": {"notes": ["The electrons did not reach self-consistency."]}, "run_times": {"this_calculation": ["VASP, AM05 single point, with its SCF unconverged (20 atoms, 18 k-points, spin-polarised, light settings): 17 min on 32 vCPUs (Intel Xeon).", "VASP, check of an input that wasn't run, unfinished, 2 runs: 1 to 2 s each on 32 vCPUs.", "VASP, AM05 single point (20 atoms, 18 k-points, spin-polarised, light settings): 7.7 min on 32 vCPUs (Intel Xeon).", "The learned potential PET-OMat, finite-difference Hessian to precondition DFT's relaxation (20 atoms): 8 s on 4 vCPUs (Intel Xeon).", "VASP, AM05 relaxation, with its SCF unconverged, 2 runs (20 atoms, 24 k-points): 1.7 to 1.8 min each on 32 vCPUs (AMD EPYC).", "Together these used 15 vCPU-hours."]}}